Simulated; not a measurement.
{"series": "Permittivity and gap: rock-salt SrO with 2 M for Sr in 16 formula units, with its cations in a quasi-random order, stress-free", "what_changes": "M", "about": "These values are gathered from the members' own records, and the series may have further members that aren't given here. A pair of members is compared in the methods that have both. The methods disagree on it if two put it in opposite orders, each by more than any stated margin, and it's otherwise too close to tell if one is within that margin. Signs are counted likewise. A percentage is null where the mean size is within the margin. Agreement between methods doesn't show that they're right.", "quantities": [{"quantity": "1000 over the mean static permittivity", "methods_and_checks": ["DFT in VASP at 0 K, in small ordered cells, from structures that the learned potential PET-MAD proposed. Each functional has its own relaxations. Of the checks against measurements that bear on such cells, r²SCAN+rVV10 passed 2 and missed 1, as the members' records say. It missed the check of changes with doping and alloying. A doped cell is one arrangement in one shape of cell, either of which can decide the sign of a change."], "members": [{"member": "Ba", "r²SCAN+rVV10": 49.6, "PBEsol": 41.7, "LDA": 44.2}, {"member": "Be", "r²SCAN+rVV10": 71.1, "PBEsol": 63.7, "LDA": 68.1}, {"member": "Mg", "note": "By formal charges, its ions' shifts give a polarisation in µC/cm² of 9.6 in r²SCAN+rVV10, 9.6 in PBEsol and 9 in the LDA. Its own record lists a doubt.", "r²SCAN+rVV10": 41.6, "PBEsol": 28.3, "LDA": 38.1}], "agreement": {"margin": 0.6, "all methods": {"on_each_member's_sign": {"agree": 3, "disagree": 0}, "on_each_pair's_order": {"agree": 3, "disagree": 0}}, "PBEsol against r²SCAN+rVV10": {"on_each_member's_sign": {"agree": 3, "disagree": 0}, "on_each_pair's_order": {"agree": 3, "disagree": 0}, "mean_difference": -9.53, "mean_absolute_difference_as_percent_of_the_mean_size": 17.6, "mean_absolute_difference_in_changes_between_members_as_percent_of_their_mean_size": 20.0}, "LDA against r²SCAN+rVV10": {"on_each_member's_sign": {"agree": 3, "disagree": 0}, "on_each_pair's_order": {"agree": 3, "disagree": 0}, "mean_difference": -3.97, "mean_absolute_difference_as_percent_of_the_mean_size": 7.3, "mean_absolute_difference_in_changes_between_members_as_percent_of_their_mean_size": 8.1}}}, {"quantity": "the permittivity between fields of ±1 MV/cm along the most polarisable axis", "methods_and_checks": ["DFT in VASP at 0 K, in small ordered cells, from structures that the learned potential PET-MAD proposed. Each functional has its own relaxations. For such cells it has no check against measurements. A doped cell is one arrangement in one shape of cell, either of which can decide the sign of a change."], "members": [{"member": "Ba", "r²SCAN+rVV10": 20.4, "PBEsol": 24.2, "LDA": 23.0}, {"member": "Be", "r²SCAN+rVV10": 14.6, "PBEsol": 16.5, "LDA": 15.3}, {"member": "Mg", "note": "The field switches it in the LDA. Its own record lists a doubt.", "r²SCAN+rVV10": 36.4, "PBEsol": 50.0, "LDA": 65.0}], "agreement": {"margin": 1.1, "all methods": {"on_each_member's_sign": {"agree": 3, "disagree": 0}, "on_each_pair's_order": {"agree": 3, "disagree": 0}}, "PBEsol against r²SCAN+rVV10": {"on_each_member's_sign": {"agree": 3, "disagree": 0}, "on_each_pair's_order": {"agree": 3, "disagree": 0}, "mean_difference": 6.43, "mean_absolute_difference_as_percent_of_the_mean_size": 27.0, "mean_absolute_difference_in_changes_between_members_as_percent_of_their_mean_size": 53.7}, "LDA against r²SCAN+rVV10": {"on_each_member's_sign": {"agree": 3, "disagree": 0}, "on_each_pair's_order": {"agree": 3, "disagree": 0}, "mean_difference": 10.6, "mean_absolute_difference_as_percent_of_the_mean_size": 44.7, "mean_absolute_difference_in_changes_between_members_as_percent_of_their_mean_size": 128.0}}}, {"quantity": "the gap, in eV", "methods_and_checks": ["DFT in VASP at 0 K, in small ordered cells, from structures that the learned potential PET-MAD proposed. Each functional has its own relaxations, but for the hybrids and any G₀W₀, which are on the r²SCAN+rVV10 structures. Of the checks against measurements that bear on such cells, HSE06 passed 1 and missed none, as the members' records say. A doped cell is one arrangement in one shape of cell, either of which can decide the sign of a change."], "members": [{"member": "Ba", "r²SCAN+rVV10": 3.36, "PBEsol": 2.83, "LDA": 2.69, "HSE06": 4.44, "dielectric-dependent hybrid": 5.21}, {"member": "Be", "r²SCAN+rVV10": 4.08, "PBEsol": 3.56, "LDA": 3.48, "HSE06": 5.12, "dielectric-dependent hybrid": 6.02}, {"member": "Mg", "note": "Its own record lists a doubt.", "r²SCAN+rVV10": 3.89, "PBEsol": 3.35, "LDA": 3.25, "HSE06": 4.97, "dielectric-dependent hybrid": 5.79}], "agreement": {"margin": 0.02, "all methods": {"on_each_member's_sign": {"agree": 3, "disagree": 0}, "on_each_pair's_order": {"agree": 3, "disagree": 0}}, "PBEsol against r²SCAN+rVV10": {"on_each_member's_sign": {"agree": 3, "disagree": 0}, "on_each_pair's_order": {"agree": 3, "disagree": 0}, "mean_difference": -0.53, "mean_absolute_difference_as_percent_of_the_mean_size": 14.0, "mean_absolute_difference_in_changes_between_members_as_percent_of_their_mean_size": 2.8}, "LDA against r²SCAN+rVV10": {"on_each_member's_sign": {"agree": 3, "disagree": 0}, "on_each_pair's_order": {"agree": 3, "disagree": 0}, "mean_difference": -0.637, "mean_absolute_difference_as_percent_of_the_mean_size": 16.9, "mean_absolute_difference_in_changes_between_members_as_percent_of_their_mean_size": 9.7}, "HSE06 against r²SCAN+rVV10": {"on_each_member's_sign": {"agree": 3, "disagree": 0}, "on_each_pair's_order": {"agree": 3, "disagree": 0}, "mean_difference": 1.07, "mean_absolute_difference_as_percent_of_the_mean_size": 28.2, "mean_absolute_difference_in_changes_between_members_as_percent_of_their_mean_size": 5.6}, "dielectric-dependent hybrid against r²SCAN+rVV10": {"on_each_member's_sign": {"agree": 3, "disagree": 0}, "on_each_pair's_order": {"agree": 3, "disagree": 0}, "mean_difference": 1.9, "mean_absolute_difference_as_percent_of_the_mean_size": 50.2, "mean_absolute_difference_in_changes_between_members_as_percent_of_their_mean_size": 12.5}}}]}